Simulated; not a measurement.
{"formula": "ZnS", "space_group": "F-43m", "property": "a dopant's or impurity's charge states, levels and formation energy", "of": {"defect": "Ce on Zn's site"}, "series": ["Guests on Zn's site in ZnS (F-43m)", "Ce on Zn's site in different crystals"], "results": {"r²SCAN": {"method": {"name": "r²SCAN supercell at one k-point, searched from several starting structures in PBEsol, corrected for its size, and set against HSE06's band edges, with the energies of the states that are stable or nearly so from a larger supercell of 128 atoms", "program": "VASP 6.6.1 for the supercells and the alignment of the band edges, and our DFT code for the host's permittivities, gap in HSE06 and competing phases, with our own scripts for the search, the relaxations and the size correction", "known_error": "Levels of a 4f shell weren't checked against measurement. In r²SCAN, Eu's lay 1.1 and 2.9 eV nearer the valence band, in two crystals, than an empirical model of spectra puts them. Formation energies were checked only for 8 interstitial 3d metals in Si, and were 0.43 eV (16%) from measured ones on average, and mostly too low.", "formation_energies": "They are VASP's, all lowered by 0.04 eV, which is our DFT code's difference from it on single points at a charge of +1, each with its own elements. That is because VASP's PAW files here are lighter."}, "values": {"host_band_gap_in_HSE06_eV": 3.38, "stable_charges": [2, 1, 0], "transition_levels": [{"charges": "+2/+1", "above_valence_band_eV": 0.11, "below_conduction_band_eV": 3.27}, {"charges": "+1/0", "above_valence_band_eV": 3.11, "below_conduction_band_eV": 0.27}], "formation_energy_with_fermi_level_at_valence_band_top_eV": {"+2": -0.07, "+1": 0.04, "0": 3.15, "-1": 6.82}, "formation_energy_with_fermi_level_in_mid_gap_eV": 1.73, "growth_for_these_energies": {"favours_the_defect": "most", "chemical_potentials_from_elements_at_0_K_eV": {"Ce": -3.15, "Zn": -0.01}, "in_equilibrium_with": ["solid CeZn₁₃ (structure by analogy)", "solid Ce₂S₃ from the Materials Project"]}, "unpaired_electrons": {"+2": 0, "+1": 1, "0": 2}, "capture_of_a_carrier": {"charge_before": 0, "captures": "hole", "zero_phonon_line_eV": 3.11, "relaxation_energy_eV": 0.24, "mean_phonon_energy_meV": 32, "huang_rhys_factor": 7.4, "classical_barrier_to_nonradiative_capture_eV": 8.75, "emission_peak_if_radiative_eV": 2.87, "emission_width_at_300_K_eV": 0.28}}, "bader_charges": {"method": "Bader's partition of r²SCAN's density in our DFT code, on VASP's structures and spins, in units of e. They are usually much smaller than formal charges.", "by_the_cell's_charge": {"+2": {"guest": 1.97, "atom_that_it_replaces": 0.97, "nearest_neighbours": [{"element": "S", "count": 4, "mean_charge": -0.97, "in_the_perfect_crystal": -0.97}]}, "+1": {"guest": 1.85, "atom_that_it_replaces": 0.97, "nearest_neighbours": [{"element": "S", "count": 4, "mean_charge": -1.05, "in_the_perfect_crystal": -0.97}]}, "0": {"guest": 1.63, "atom_that_it_replaces": 0.97, "nearest_neighbours": [{"element": "S", "count": 4, "mean_charge": -1.07, "in_the_perfect_crystal": -0.97}]}}}, "second_code": {"method": "Our DFT code repeated the stable states in r²SCAN as single points on VASP's structures and spins, with its own PAW files and its own energies of the elements. It then searched each for a lower electronic state, with the spin free and the atoms held. The structures, the band edges, any change in a larger supercell and any hydrogen-like estimate are taken from the first calculation, so those aren't checked.", "levels_above_valence_band": {"(+2/+1)": {"VASP_eV": 0.11, "dft_eV": 0.06, "difference_as_percent_of_the_gap": -1.4}, "(+1/0)": {"VASP_eV": 3.11, "dft_eV": 3.1, "difference_as_percent_of_the_gap": -0.4}}, "formation_energy_from_the_elements_in_mid_gap": {"VASP_eV": -1.38, "dft_eV": -1.42, "difference_as_percent": -3.0}, "search_by_charge": {"+2": "It found no state more than 0.05 eV lower.", "+1": "It found no state more than 0.05 eV lower.", "0": "It found no state more than 0.05 eV lower."}}, "g0w0": {"method": "Our DFT code ran G₀W₀ from r²SCAN, without spin–orbit coupling, on the host's own cell, with a k-mesh of 4×4×4, and on the defect's closed shells, with the supercell's 54 sites and one k-point. A closed shell's quasiparticle gives the level with the atoms held, and our own code corrects that for the cell's size, taking its charge as a point. VASP's energy of the relaxation that follows is added where an electron leaves, and subtracted where one arrives. A level that takes several electrons at once is the mean of its steps. These levels weren't converged in the cell's size or checked against measurements, and a d or f level can depend strongly on the functional from which G₀W₀ starts.", "host's_gap_eV": 3.76, "levels": {"(+2/+1)": {"r²SCAN's_level_as_percent_of_HSE06's_gap": 3, "doubt": "Our DFT code warned of this quasiparticle, or it mixes several of r²SCAN's orbitals.", "G₀W₀'s_level_above_its_valence_band_eV": 0.21, "as_percent_of_its_gap": 6, "steps": [{"from_charge": 2, "to_charge": 1, "G₀W₀'s_level_with_the_atoms_held_eV": 0.67, "r²SCAN's_relaxation_energy_eV": 0.29, "change_in_a_larger_supercell_eV": -0.17}]}}}}, "HSE06": {"method": {"name": "HSE06 supercell at one k-point, with the atoms relaxed from where r²SCAN left them after a search in PBEsol, and also from where the other hybrid did, and corrected for its size, with r²SCAN's changes of energy in a larger supercell of 128 atoms", "program": "Our DFT code, after the semilocal runs in VASP 6.6.1, with our own scripts for the search, the relaxations and the size correction", "known_error": "Levels of a 4f shell weren't checked against measurement. In r²SCAN, Eu's lay 1.1 and 2.9 eV nearer the valence band, in two crystals, than an empirical model of spectra puts them."}, "values": {"host_band_gap_eV": 3.38, "stable_charges": [1, 0], "further_charges_may_be_stable": true, "transition_levels": [{"charges": "+1/0", "above_valence_band_eV": null, "below_conduction_band_eV": null}]}}, "DD-RSH-CAM": {"method": {"name": "DD-RSH-CAM supercell at one k-point, with the atoms relaxed from where r²SCAN left them after a search in PBEsol, and also from where the other hybrid did, and corrected for its size, with r²SCAN's changes of energy in a larger supercell of 128 atoms", "program": "Our DFT code, after the semilocal runs in VASP 6.6.1, with our own scripts for the search, the relaxations and the size correction", "known_error": "Levels of a 4f shell weren't checked against measurement. In r²SCAN, Eu's lay 1.1 and 2.9 eV nearer the valence band, in two crystals, than an empirical model of spectra puts them."}, "values": {"host_band_gap_eV": 4.09, "stable_charges": [1, 0], "transition_levels": [{"charges": "+1/0", "above_valence_band_eV": 3.94, "below_conduction_band_eV": 0.15}], "capture_of_a_carrier": {"charge_before": 0, "captures": "hole", "zero_phonon_line_eV": 3.94, "relaxation_energy_eV": 0.56, "mean_phonon_energy_meV": 20, "huang_rhys_factor": null, "classical_barrier_to_nonradiative_capture_eV": 5.08, "emission_peak_if_radiative_eV": 3.38, "emission_width_at_300_K_eV": 0.41}}}}, "agreement": "The functionals r²SCAN, HSE06 and DD-RSH-CAM agree that this defect can turn positive (a donor level), but not on its charges: in r²SCAN it is stable at a charge of +2, +1 and 0; in HSE06 and DD-RSH-CAM at +1 and 0. A level counts here however deep it is, and needn't dope the crystal. Further charges may be stable in HSE06. The one level that can be compared is (+1/0): r²SCAN and DD-RSH-CAM put it 92% and 96% of the way up their gaps, and differ by 4% of the gap. Levels that aren't settled in HSE06 are left out of this comparison, and may differ more. These results aren't independent: the hybrids start from r²SCAN's structures and spins, or from each other's, and try no other charge, and r²SCAN takes HSE06's band edges.", "formation_energy_from_the_elements_in_mid_gap": {"about": "The guest comes from its element at 0 K, and any atom that it replaces returns to its own, so no compound limits their chemical potentials. The Fermi level is in the middle of HSE06's gap, and each method has its own lowest charge there. The elements have r²SCAN's structures and magnetic orders in each method, but for weak moments and moves worth under 0.05 eV, and any change that r²SCAN found in a larger supercell is added in each. Unless it's noted otherwise, the r²SCAN and rev-vdW-DF2 values are VASP's, shifted by our DFT code's difference from it on single points in r²SCAN. The HSE06 value comes from the same code and supercells as its levels, with no dispersion forces. The rev-vdW-DF2 value comes from single points in VASP on r²SCAN's structures and spins, at each charge within 0.5 eV of the lowest in r²SCAN. HSE06's and rev-vdW-DF2's formation energies haven't been checked against measurements.", "r²SCAN": {"program": "VASP, shifted towards our DFT code", "charge": 1, "energy_eV": -1.42}, "HSE06": {"no_value": "It isn't settled in this method."}, "rev-vdW-DF2": {"program": "VASP, shifted towards our DFT code", "charge": 1, "energy_eV": -0.77}, "agreement": {"on_the_sign": "they agree", "spread_eV": 0.65, "spread_as_percent_of_the_mean_size": 59}}, "explaining_quantities": {"about": "These are for the first supercell, and the charges that came out stable, except those whose energy is only an estimate. Each functional relaxes from the last one's structure, and stops once it's predicted to gain under 8 meV more (16 in r²SCAN, after its first step), so distances may be a few hundredths of an Å off its own minimum, or still the last one's. One k-point can split bonds that should be equal, by as much as 6% for a soft centre in a narrow gap, and so a splitting of that size doesn't show a real distortion. A guest's move off its site may be false too. Orbitals are Kohn–Sham ones at the supercell's one k-point, which misses the band edges, and count from that functional's own valence-band top with no correction for the cell's charge, so they aren't transition levels. The nearest atoms needn't all be bonded.", "host_band_edges_on_r²SCAN's_structure_with_the_mean_potentials_aligned": {"r²SCAN": {"valence_band_top_eV": 0.0, "conduction_band_bottom_eV": 2.7}, "HSE06": {"valence_band_top_eV": -0.45, "conduction_band_bottom_eV": 2.92}}, "host_static_permittivity_in_r²SCAN_principal_values": [8.5, 8.5, 8.5], "r²SCAN": {"moments_and_shares": "within VASP's atomic spheres", "nearest_atoms_of_the_replaced_atom_Å": {"S": [2.33, 2.33, 2.34, 2.34]}, "by_charge": {"+2": {"nearest_atoms_Å": {"S": [2.57, 2.57, 2.59, 2.75]}, "guest_off_its_site_Å": 0.72, "largest_move_of_a_host_atom_Å": 0.42, "the_cell's_moment_μB": 0, "highest_filled_orbital": {"eV": -0.19, "percent_on_the_guest": 2}, "lowest_empty_orbital": {"eV": 0.4, "percent_on_the_guest": 99}}, "+1": {"no_atom_moved_in_this_functional": true, "nearest_atoms_Å": {"S": [2.63, 2.64, 2.66, 2.69]}, "guest_off_its_site_Å": 0.22, "largest_move_of_a_host_atom_Å": 0.41, "the_cell's_moment_μB": 1, "moment_on_the_guest_μB": 0.94, "highest_filled_orbital": {"eV": 1.03, "percent_on_the_guest": 96}, "lowest_empty_orbital": {"eV": 1.97, "percent_on_the_guest": 100}}, "0": {"nearest_atoms_Å": {"S": [2.68, 2.68, 2.69, 2.71]}, "guest_off_its_site_Å": 0.09, "largest_move_of_a_host_atom_Å": 0.39, "the_cell's_moment_μB": 2, "moment_on_the_guest_μB": 1.33, "highest_filled_orbital": {"eV": 3.21, "percent_on_the_guest": 87}, "lowest_empty_orbital": {"eV": 3.54, "percent_on_the_guest": 5}}}}, "HSE06": {"moments_and_shares": "Hirshfeld's and Voronoi's, in our DFT code", "nearest_atoms_of_the_replaced_atom_Å": {"S": [2.33, 2.33, 2.34, 2.34]}, "by_charge": {"+1": {"is_settled": false, "nearest_atoms_Å": {"S": [2.63, 2.64, 2.66, 2.68]}, "guest_off_its_site_Å": 0.23, "largest_move_of_a_host_atom_Å": 0.42, "the_cell's_moment_μB": 1, "moment_on_the_guest_μB": 1.01, "highest_filled_orbital": {"eV": -0.09, "percent_on_the_guest": 70}, "lowest_empty_orbital": {"eV": 3.98, "percent_on_the_guest": 43}}}}, "DD-RSH-CAM": {"moments_and_shares": "Hirshfeld's and Voronoi's, in our DFT code", "nearest_atoms_of_the_replaced_atom_Å": {"S": [2.33, 2.33, 2.34, 2.34]}, "by_charge": {"+1": {"nearest_atoms_Å": {"S": [2.62, 2.63, 2.66, 2.68]}, "guest_off_its_site_Å": 0.25, "largest_move_of_a_host_atom_Å": 0.42, "the_cell's_moment_μB": 1, "moment_on_the_guest_μB": 1.01, "highest_filled_orbital": {"eV": -0.22, "percent_on_the_guest": 1}, "lowest_empty_orbital": {"eV": 4.86, "percent_on_the_guest": 46}}, "0": {"nearest_atoms_Å": {"S": [2.63, 2.64, 2.76, 2.76]}, "guest_off_its_site_Å": 0.56, "largest_move_of_a_host_atom_Å": 0.61, "the_cell's_moment_μB": 2, "moment_on_the_guest_μB": 1.47, "highest_filled_orbital": {"eV": 3.36, "percent_on_the_guest": 41}, "lowest_empty_orbital": {"eV": 4.89, "percent_on_the_guest": 12}}}}}, "structure": {"host": {"relaxed_in": "r²SCAN", "relaxed_by": "our DFT code", "cell": {"a": 5.39}, "sites": [["Zn", "4a", 0, 0, 0], ["S", "4c", 0.25, 0.25, 0.25]], "starting_structure": "a measured one from the Crystallography Open Database"}, "defect_in_r²SCAN": {"supercell_vectors_Å": [[-8.085, 0.0, 8.085], [0.0, 8.085, 8.085], [-8.085, 8.085, 0.0]], "the_16_nearest_atoms_from_the_guest_by_charge_Å": {"+2": [["S", 2.0, -1.09, -1.2], ["S", -1.2, -1.1, 2.0], ["S", -1.14, 2.02, -1.15], ["S", 1.56, 1.66, 1.55], ["Zn", -2.47, -2.36, 0.41], ["Zn", 0.42, -2.35, -2.47], ["Zn", -2.45, 0.5, -2.45], ["S", -0.92, -3.5, -0.93], ["S", -3.62, -0.84, -0.93], ["S", -0.93, -0.84, -3.62], ["Zn", 0.44, -2.31, 3.19], ["Zn", 3.2, -2.31, 0.43], ["Zn", -2.4, 0.55, 3.19], ["Zn", 3.19, 0.55, -2.41], ["Zn", -2.38, 3.26, 0.44], ["Zn", 0.45, 3.26, -2.39]], "+1": [["S", 1.55, -1.36, -1.63], ["S", -1.64, -1.36, 1.55], ["S", 1.44, 1.72, 1.44], ["S", -1.49, 1.68, -1.48], ["Zn", 2.74, -2.56, -0.02], ["Zn", -0.03, -2.56, 2.74], ["Zn", -0.07, -2.56, -2.82], ["Zn", -2.83, -2.56, -0.06], ["Zn", 2.7, 0.21, 2.71], ["Zn", 2.72, 0.26, -2.81], ["Zn", -2.78, 0.2, -2.77], ["Zn", -2.82, 0.26, 2.73], ["Zn", 2.69, 2.96, -0.08], ["Zn", -0.08, 2.96, 2.69], ["Zn", -0.01, 2.95, -2.76], ["Zn", -2.77, 2.95, -0.01]], "0": [["S", 1.54, -1.49, -1.61], ["S", -1.61, -1.49, 1.54], ["S", 1.51, 1.63, 1.51], ["S", -1.54, 1.6, -1.55], ["Zn", -0.02, -2.67, 2.72], ["Zn", 2.72, -2.67, -0.02], ["Zn", 2.71, 0.06, 2.71], ["Zn", -2.78, -2.67, -0.06], ["Zn", -0.05, -2.67, -2.78], ["Zn", -2.77, 0.11, 2.71], ["Zn", 2.71, 0.11, -2.78], ["Zn", -0.07, 2.81, 2.7], ["Zn", 2.7, 2.81, -0.07], ["Zn", -2.77, 0.06, -2.77], ["Zn", -2.75, 2.81, 0.0], ["Zn", 0.01, 2.81, -2.76]]}}}, "notes": {"on all the methods": ["Charges from +2 to −2 were calculated, in a supercell of 54 atoms whose images lie 11.4 Å apart. There, at one mean-value k-point, away from Γ, VASP relaxed 67 defect structures with PBEsol, and then, with r²SCAN, the best at each charge that the defect held. A relaxation stops, often at its first step in the second functional, once it is predicted to gain under 4 meV more in the first or 8 meV in the second (16 after its first step), and that gain is counted. One that runs out of steps may have up to 50 meV left. The size correction (after Kumagai and Oba) uses a static permittivity of 8.5. Of the structures in PBEsol, 32 began from random distortions, at charges of +2, +1, 0 and −1, and six of these came to no usable end. Where PBEsol left other forms near the best there, the lowest few were relaxed in r²SCAN too. Last, ten in PBEsol began from the best structure of a nearby charge. That stage found no clearly lower state that is counted. Since the first supercell's size can decide between close structures, three more of them, at charges of +2 and +1, were relaxed in r²SCAN in a larger one too. No clearly lower state came of that.", "Only the nearest neighbours are listed, so longer bonds may be left out.", "Every value leaves out spin–orbit coupling, which in r²SCAN narrows the host's gap by 0.02 eV (1%).", "The host was relaxed with its symmetry kept. On a coarser k-mesh that both codes took, VASP's gap with the supercell's PAW files differs from our DFT code's in HSE06 by −0.023 eV (−0.7%), and in DD-RSH-CAM by −0.018 eV (−0.4%).", "DD-RSH-CAM's share of exact exchange comes from the electronic permittivity in r²SCAN, and wasn't made self-consistent. Fitted to the screening in the random-phase approximation on r²SCAN's bands, its inverse range is 1.30 Å⁻¹.", "The search can still miss a lower structure. In 91 settled defects of a random sample, twelve further random starting structures at each charge that they held lowered the least energy at some Fermi level by over 0.1 eV in 11, in r²SCAN's first supercell. The median of those falls was 0.4 eV (17% of the gap), and the largest 1.9 eV. Counting unstable charges too, 27 of 424 states fell by over 0.1 eV. This record's values include no such further random structures.", "To scale any error here, 0.1 eV is 3% of this crystal's gap in HSE06. The tests and other runs of ours that the methods' notes cite mostly used earlier builds of the programs."], "on r²SCAN": ["Aligned by the mean electrostatic potential, HSE06's valence-band top lies 0.45 eV below r²SCAN's, and its conduction-band bottom 0.22 eV above r²SCAN's, whose gap is 2.70 eV with the supercell's settings. Unless it is said below, a deep level stays put while those edges move, so its depth changes by that edge's shift.", "With r²SCAN, VASP also relaxed the states that are stable or nearly so in a larger supercell, of 128 atoms whose images lie 15.2 Å apart, and corrected them likewise. That changed their energies by +0.04 eV at +2, −0.13 eV at +1, −0.17 eV at 0 and −0.10 eV at −1. The results include those changes, while the structures and the relaxation that follows a capture are the first cell's. Any other charge takes the change of the nearest one that was repeated. Counting from the valence-band top, the first cell alone gave (+2/+1) at 0.28 eV; (+1/0) at 3.15 eV. A still larger cell might move (+2/+1) and the formation energy by up to as much again, either way.", "No negative state was found to be stable in the gap (though the crossing (0/−1) lies only 0.30 eV inside the conduction band).", "At a charge of +2, it has 4 S at 2.57 to 2.75 Å, where Zn had 4 S at 2.33 Å, and lies 0.7 Å off the site. At a charge of +1, with one unpaired electron and 95% of the atoms' spin on one Ce, it has 4 S at 2.63 to 2.69 Å, where Zn had 4 S at 2.33 Å. At a charge of 0, with two unpaired electrons and 84% of the atoms' spin on one Ce, it has 4 S at 2.69 Å, where Zn had 4 S at 2.33 Å.", "At a charge of 0 the defect can capture a hole from the valence-band top, which frees 3.11 eV. The atoms then move, by 2.0 amu^½ Å in mass-weighted distance, and give 0.24 eV to phonons, so the emission peaks at 2.87 eV. Of that relaxation, 0.14 eV is the correction for the cell's size, mostly for the ions' polarisation beyond it. The motion and its forces are only those within the cell. By the forces that set off that motion, the phonons' mean energy is 32 meV, and so the Huang–Rhys factor is 7.4. That makes the band 0.20 eV wide at half its height in the cold, and 0.28 eV at 300 K. The two states' parabolas cross 8.7 eV up, which is the classical barrier to capture without light. Any error in HSE06's gap passes into these energies. Stiff modes rule the phonons' mean energy, so the Huang–Rhys factor is a lower bound. This isn't the light of a transition within Ce's own d or f shells, which wasn't calculated. In our tests of an earlier version of this method in GaN, emission peaks were 0.15 to 0.9 eV too low, or 4 to 26% of its gap.", "Where Ce has a partly filled d or f shell, its levels are less sure, since r²SCAN misplaces such a shell. Spin–orbit coupling is left out, though it is strong in the f shell of Ce. That near the valence-band top, and at so high a charge, (+2/+1) may not lie in the gap at all, given the error of the correction for the cell's size.", "With the Fermi level at the valence-band top, the formation energy is 11.03 eV at a charge of −2. By these runs that charge is never stable, and in a larger cell the defect may not keep it.", "With the Fermi level less than 0.04 eV above the valence-band top its energy is below zero, so it would form until it had pushed the Fermi level back.", "The level (+2/+1) lies inside r²SCAN's own valence band, and would leave the gap if it moved with that edge to HSE06's. HSE06 often makes so wide a gap too narrow, by a few tenths of an eV or, in the widest, by over 2 eV, so levels may lie further from one edge or both than is given, and one just inside the true gap may be missed. The edges' error also passes into the formation energies of charged states, and of those with a shallow or localised carrier.", "The chemical potentials rest on energies at 0 K in r²SCAN, by our DFT code, of the elements, the host and any competing phases, each relaxed within its symmetry and searched for lower magnetic states in small cells. Those phases were picked from lists of known and predicted crystals by earlier calculations and learned potentials' estimates, so one may have been missed. Unmeasured cells that seem to be only the host with a little of the guest weren't counted.", "The potentials depend on a compound of which our lists have no measured structure. If it isn't really so stable, the defect would usually cost less."], "on HSE06": ["Our DFT code then relaxed the perfect cell and six of the defect's structures in HSE06, on the same lattice. The perfect cell's atoms hardly moved. The valence-band top is the perfect cell's highest level, moved by HSE06's step from its k-point to the true top, and the gap of 3.4 eV is HSE06's by our DFT code.", "At each structure's end our DFT code searched for a lower electronic state, with the net spin free. The atoms were held in that search, so it can miss a state that is lower only once they have moved. For the states that count it found none more than 0.03 eV lower.", "At a charge of 0 the defect was also relaxed from the structure and spin that it has in DD-RSH-CAM, which gave no clearly lower state that it holds tightly.", "With r²SCAN, VASP also relaxed the states that are stable or nearly so in a larger supercell, of 128 atoms whose images lie 15.2 Å apart, and corrected them likewise. That changed their energies by +0.04 eV at +2, −0.13 eV at +1, −0.17 eV at 0 and −0.10 eV at −1. HSE06 wasn't run in that cell, and its energies at those charges are given the same changes. A still larger cell might move a level by up to as much again, either way. Any other charge takes the change of the nearest one that was repeated.", "As the Fermi level rises through the gap, the defect's charge goes from +1 to 0. (+1/0) isn't settled: at a charge of 0, a further electron may well be held like the one before it, but this method can't show by how much. It isn't known whether the defect can turn negative.", "Counting from the valence-band top, the study from r²SCAN's energies, in the same gap, has (+2/+1) at 0.11 eV; (+1/0) at 3.11 eV.", "At a charge of +1, with one unpaired electron and 99% of the atoms' spin on one Ce, it has 4 S at 2.63 to 2.68 Å, where Zn had 4 S at 2.33 Å.", "At a charge of +2 it can rearrange, but the best such structure that was found misses being stable by 0.56 eV where it comes nearest: it has 4 S at 2.54 to 2.70 Å, where Zn had 4 S at 2.33 Å, and lies 0.7 Å off the site.", "The defect's own relaxation in HSE06 gained 0.05 eV at +2, 0.01 eV at +1, 0.14 eV at 0, 0.03 eV at −1 and 0.02 eV at −2.", "Where Ce has a partly filled d or f shell, its levels are less sure, since its starting structures and spins come from semilocal functionals, and a hybrid too can misplace such a shell. Spin–orbit coupling is left out, though it is strong in the f shell of Ce.", "These further numbers aren't settled. By HSE06's own states, at +2, +1, 0, −1 and −2, (+1/0) lies 0.07 eV inside the conduction band.", "HSE06 often makes so wide a gap too narrow, by a few tenths of an eV or, in the widest, by over 2 eV, so levels may lie further from one edge or both than is given, and one just inside the true gap may be missed."], "on DD-RSH-CAM": ["Our DFT code then relaxed the perfect cell and seven of the defect's structures in DD-RSH-CAM, on the same lattice. The perfect cell's atoms hardly moved. The valence-band top is the perfect cell's highest level, moved by DD-RSH-CAM's step from its k-point to the true top, and the gap of 4.1 eV is DD-RSH-CAM's by our DFT code. DD-RSH-CAM's share of exact exchange falls from 100% at short range to 18% at long range, which is the inverse of the crystal's electronic permittivity, and is half way between at 0.4 Å.", "At each structure's end our DFT code searched for a lower electronic state, with the net spin free. The atoms were held in that search, so it can miss a state that is lower only once they have moved. For the states that count it found none more than 0.03 eV lower.", "At a charge of 0 the defect was also relaxed from the structure and spin that it has in HSE06, which gave the state that counts, whose gain on relaxing is from there.", "With r²SCAN, VASP also relaxed the states that are stable or nearly so in a larger supercell, of 128 atoms whose images lie 15.2 Å apart, and corrected them likewise. That changed their energies by +0.04 eV at +2, −0.13 eV at +1, −0.17 eV at 0 and −0.10 eV at −1. DD-RSH-CAM wasn't run in that cell, and its energies at those charges are given the same changes. A still larger cell might move a level by up to as much again, either way. Any other charge takes the change of the nearest one that was repeated.", "As the Fermi level rises through the gap, the defect's charge goes from +1 to 0. (+1/0) lies 3.94 eV above the valence-band top and 0.15 eV below the conduction-band bottom. No negative state was found to be stable in the gap (though the crossing (0/−1) lies only 0.13 eV inside the conduction band).", "Counting from the valence-band top, the study from r²SCAN's energies, in HSE06's gap of 3.4 eV, has (+2/+1) at 0.11 eV; (+1/0) at 3.11 eV. That puts (+2/+1) 3.27 eV and (+1/0) 0.27 eV below HSE06's conduction-band bottom.", "At a charge of +1, with one unpaired electron and 99% of the atoms' spin on one Ce, it has 4 S at 2.62 to 2.68 Å, where Zn had 4 S at 2.33 Å, and lies 0.3 Å off the site. At a charge of 0, with two unpaired electrons and 73% of the atoms' spin on one Ce, it has 4 S at 2.63 to 2.76 Å, where Zn had 4 S at 2.33 Å, and lies 0.6 Å off the site.", "At a charge of +2 it can rearrange, but the best such structure that was found misses being stable by 0.24 eV where it comes nearest: it has 4 S at 2.52 to 2.66 Å, where Zn had 4 S at 2.33 Å, and lies 0.7 Å off the site.", "The defect's own relaxation in DD-RSH-CAM gained 0.13 eV at +2, 0.01 eV at +1, 0.03 eV at 0, 0.08 eV at −1 and 0.07 eV at −2.", "At a charge of 0 the defect can capture a hole from the valence-band top, which frees 3.94 eV. The atoms then move, by 10.8 amu^½ Å in mass-weighted distance, and give 0.56 eV to phonons, so the emission peaks at 3.38 eV. Of that relaxation, 0.14 eV is the correction for the cell's size, mostly for the ions' polarisation beyond it. The motion and its forces are only those within the cell. By the forces that set off that motion, the phonons' mean energy is 20 meV. That makes the band 0.25 eV wide at half its height in the cold, and 0.41 eV at 300 K. The two states' parabolas cross 5.1 eV up, which is the classical barrier to capture without light. Any error in DD-RSH-CAM's gap passes into these energies. Stiff modes rule the phonons' mean energy, and far softer ones the atoms' motion, so that Huang–Rhys factor can't be trusted. This isn't the light of a transition within Ce's own d or f shells, which wasn't calculated. This hybrid's light, as it's calculated here, wasn't checked against measurement.", "Where Ce has a partly filled d or f shell, its levels are less sure, since its starting structures and spins come from semilocal functionals, and a hybrid too can misplace such a shell. Spin–orbit coupling is left out, though it is strong in the f shell of Ce."]}, "run_times": ["HSE06 single point, with a search for lower states, in our DFT code (54 atoms): 116 s on 8 vCPUs (AMD EPYC).", "HSE06 relaxation, with a search for lower states, in our DFT code, 7 runs (54 atoms): 53 to 2,106 s each on 8 vCPUs (AMD EPYC, Intel Xeon).", "HSE06 band edges of the host in our DFT code (2 atoms): 4 s on 16 vCPUs (AMD EPYC).", "DD-RSH-CAM single point, with a search for lower states, in our DFT code, 2 runs (54 atoms): 165 to 1,084 s each on 8 vCPUs (AMD EPYC).", "DD-RSH-CAM relaxation, with a search for lower states, in our DFT code, 9 runs (54 atoms): 70 to 8,583 s each on 8 vCPUs (AMD EPYC, Intel Xeon).", "DD-RSH-CAM band edges of the host in our DFT code (2 atoms): 7 s on 16 vCPUs (AMD EPYC).", "HSE06 single point of a reference in our DFT code, 2 runs (1 to 2 atoms): 15 s each on 8 vCPUs (AMD EPYC).", "r²SCAN single point, with a search for lower states, in our DFT code, 4 runs (54 atoms): 36 to 170 s each on 8 vCPUs (AMD EPYC, Intel Xeon).", "r²SCAN single point of a reference in our DFT code, 2 runs (1 to 2 atoms): 3 to 9 s each on 8 vCPUs (AMD EPYC, Intel Xeon).", "G₀W₀ of the host in our DFT code (2 atoms): 7 s on 16 vCPUs (AMD EPYC).", "G₀W₀ of a doped supercell in our DFT code (54 atoms): 106 s on 16 vCPUs (AMD EPYC)."]}